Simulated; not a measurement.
{"formula": "Na6OBr4", "space_group": "R-3c", "property": "electric field gradients and quadrupole couplings", "method": {"name": "r²SCAN", "program": "dft", "known_error": "In our tests on 74 crystals, 83 quadrupole couplings of various elements lay typically 10% from the measured ones, and within 25% four times in five, though small ones can be far off."}, "notes": ["The gradients are for atoms at rest. Vzz is the tensor's principal value of largest size. A coupling is the size of eQVzz/h, for the isotope's tabulated quadrupole moment Q (Stone, IAEA, INDC(NDS)-0833, 2021). A site's number counts its element's sites in the structure's order.", "The remaining notes are on the crystal's structure and ground state.", "The gap in r²SCAN is typically 20 to 30% too narrow, by our tests."], "structure": {"cell": {"a": 11.311, "c": 14.099}, "sites": [["Na", "36f", 0.0223, 0.1717, 0.4064], ["O", "6b", 0, 0, 0], ["Br", "6a", 0, 0, 0.25], ["Br", "18e", 0.3574, 0, 0.25]], "relaxed_in": "r²SCAN", "starting_structure": "a guess, made by putting other elements into another crystal's structure, and relaxing or resizing it with learned potentials"}, "values": {"sites": {"Na": {"Vzz_1e21_V_per_m2": -1.85, "asymmetry": 0.37, "isotope": "23Na", "quadrupole_coupling_size_MHz": 4.65, "highest_NQR_line_MHz": 2.38}, "O": {"Vzz_1e21_V_per_m2": -1.46, "asymmetry": 0.0, "isotope": "17O", "quadrupole_coupling_size_MHz": 0.907, "highest_NQR_line_MHz": 0.272}, "Br1": {"Vzz_1e21_V_per_m2": 0.24, "asymmetry": 0.0, "Vzz_axis": "along c", "isotope": "79Br", "quadrupole_coupling_size_MHz": 1.78, "highest_NQR_line_MHz": 0.892}, "Br2": {"Vzz_1e21_V_per_m2": 2.61, "asymmetry": 0.06, "Vzz_axis": "at 73° to its shortest bond (to Na)", "isotope": "79Br", "quadrupole_coupling_size_MHz": 19.5, "highest_NQR_line_MHz": 9.76}}}, "ground_state": {"method": "r²SCAN", "program": "dft", "energy_above_hull_meV_per_atom": 34, "magnetic_order": "none"}, "notes_on_the_results": {"notes": ["By Löwdin's projections, Br1's p orbital along the axis of Vzz holds 1.90 electrons, and the two across it 1.93 each on average; Br2's p orbital along the axis of Vzz holds 1.90 electrons, and the two across it 1.91 each on average. These counts move charge from anions to cations, so they compare only between sites with like neighbours, and to about 0.03 electron. In our tests an imbalance of under 0.2 electron followed the gradient poorly."]}, "run_times": {"this_property": ["r²SCAN single point with electric field gradients (22 atoms, 108 k-points): 25 s on 16 vCPUs (Intel Xeon).", "r²SCAN single point (22 atoms, 108 k-points): 15 s on 16 vCPUs (Intel Xeon).", "Together these used 11 vCPU-minutes."]}}